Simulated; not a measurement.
{"formula": "Ca2Ni4SbAs3", "space_group": "P-4m2", "property": "optical response and colour of a metal", "method": {"name": "r²SCAN", "program": "dft", "known_error": "In our tests on 21 metals, its reflectance near 633 nm missed the measured one by 4 percentage points in the median, but by 19 to 28 in copper, TiN and AuAl₂, and in an earlier test by 38 in VN."}, "notes": ["The spectrum is that of independent particles, without local fields or spin–orbit coupling. The free electrons' damping isn't calculated, but taken as 0.1 eV. The transitions between bands are smeared by 0.1 eV, and their lifetimes, which would smooth peaks and dips, are left out.", "A reflectance is a flat surface's at normal incidence, and the colour is that of its mirror reflection in daylight. They and ε are means over polarisations. The film is free-standing and has that mean ε, and the sunlight is AM1.5G. The sphere is far smaller than the wavelength, and a value for a range is a mean over photon energy. The dip is the lowest clear local minimum from 390 to 750 nm, and its place is only rough.", "The lowest plasmon is taken as the first energy at which ε₁ rises through zero with an ε₂ under 2, or under 5 if that zero is sharp. The strongest peak of energy loss can lie far higher. Over 8 eV ε₁ often grazes zero, so the plasmon can be many eV wide, and another zero could have counted. Its energy hasn't been tested against measurement."], "structure": {"cell": {"a": 4.178, "c": 9.766}, "sites": [["Ca", "2g", 0, 0.5, 0.2349], ["Ni", "1a", 0, 0, 0], ["Ni", "1b", 0.5, 0.5, 0], ["Ni", "2g", 0, 0.5, 0.6359], ["Sb", "1c", 0.5, 0.5, 0.5], ["As", "1d", 0, 0, 0.5], ["As", "2g", 0, 0.5, 0.8749]], "relaxed_in": "r²SCAN", "starting_structure": "a calculated one from the Alexandria database"}, "values": {"unscreened_plasma_energy_of_free_electrons_eV": 3.88, "least_unscreened_plasma_energy_over_polarisations_eV": 3.31, "polarisation_of_plasmon_and_onset": "across c", "lowest_plasmon_eV": 15.74, "interband_onset_eV": null, "reflectance_percent": {"450 nm": 32, "550 nm": 40, "633 nm": 50, "650 nm": 52}, "permittivity_at_633_nm": {"ε1": -3.4, "ε2": 8.6}, "dip_in_reflectance": {"wavelength_nm": 480, "reflectance_percent": 29}, "interband_ε2": {"0.5 eV": 67, "0.75 eV": 42, "1 eV": 29, "1.25 eV": 19, "1.5 eV": 12, "2 eV": 8.2, "3 eV": 8.7, "5 eV": 7.4}, "plasmonic_quality_−ε1/ε2_at_633_nm": 0.4, "colour_CIELAB": {"L*": 70, "a*": 7, "b*": 11, "C*": 13}, "sunlight_absorbed_by_an_opaque_piece_percent": 43, "daylight_through_a_10_nm_film_percent": 48, "width_of_hyperbolic_range_eV": 0.0, "absorption_of_a_small_sphere_in_water_um2_per_um3": {"400 to 700 nm": 24, "700 to 1350 nm": 7.5}, "mean_interband_ε2_from_800_to_2500_nm": 30}, "ground_state": {"method": "r²SCAN", "program": "dft", "energy_above_hull_meV_per_atom": 52, "magnetic_order": "none"}, "notes_on_the_results": {"notes": ["The free electrons' plasma energy is 3.88 eV (4.1 across c and 3.3 along c). The plasmon is given for light polarised across c, where the crystal conducts best. That polarisation's ε₁ first rises through zero at 2.38 eV, but with an ε₂ of 7.6 that is too damped to count as a plasmon. The lowest zero that is sharp, or has little loss, is the plasmon at 15.74 eV.", "Up to 8 eV, the mean ε₂ of the transitions between bands has local peaks of 11 at 4.0 eV and 9.1 at 6.6 eV. For light polarised across c, the ε₂ of the transitions between bands is already over 1 at 0.3 eV, the lowest energy that is looked at, so no onset is given. A clear window, in which it stays under 1 just above the plasmon, is looked for only where the plasmon lies under 5 eV.", "At 633 nm, depending on the polarisation, it reflects 52% across c and 45% along c, a contrast of 6 points by the unrounded values.", "Between 0.5 and 5 eV, a small sphere of it in water absorbs with its most prominent peak at 2.36 eV, where its cross-section for each volume is 28 μm² per μm³ and ε is 0.50 + 6.1i for the polarisation that absorbs most. By 5 eV that cross-section has risen further, to 64. The sphere's plasmon needs ε₁ near −3.5 and a small ε₂.", "From 4.15 eV to 4.87 eV, ε₁ is negative for one polarisation and positive for another, and that is the widest of several such stretches. But to count as hyperbolic it has to be larger in size than ε₂ in both, and no such range is 0.05 eV wide. Within that stretch it comes nearest at 4.44 eV, where ε is −0.77 + 9.2i across c and 1.6 + 8.8i along c."]}, "run_times": {"this_property": ["r²SCAN single point with independent-particle optics (10 atoms, 384 k-points, 192-point k-mesh for the optics, 159 bands, k·p interpolation between the k-points): 2.2 min on 4 vCPUs (AMD EPYC)."]}}